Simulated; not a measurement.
{"series": "Sharp joins with C54 TiSi2(001)", "what_changes": "the other conductor, and with it the match of the lattices", "about": "These values are gathered from the members' own records, and the series may have further members that aren't given here. A pair of members is compared in the methods that have both. The methods disagree on it if two put it in opposite orders, each by more than any stated margin, and it's otherwise too close to tell if one is within that margin. Signs are counted likewise. A percentage is null where the mean size is within the margin. Agreement between methods doesn't show that they're right.", "quantities": [{"quantity": "the specific resistance at 300 K, in fΩ m²"}, {"quantity": "the work of adhesion (the least, where several interfaces were parted), in J/m²", "methods_and_checks": ["Plane-wave DFT, at 0 K, with the other methods as single points. Works of adhesion missed our lab check, on 12 similar pairs, nearly all with Cu. Clean cells at 0 K differed from the measurements, most of which were made hot, by 99% of their size on average (10 too high)."], "members": [{"member": "Cu(111)", "note": "13:4 cells of Cu:TiSi2, with their closest rows 15° apart and strains of up to 2.4%.", "r²SCAN": 2.52, "PBEsol": 2.77, "RPBE": 1.93}, {"member": "Al(111)", "note": "3:1 cells of Al:TiSi2, with their closest rows 0° apart and strains of up to 1.5%.", "r²SCAN": 2.38, "PBEsol": 2.59, "RPBE": 2.0}, {"member": "Al-terminated CuAl2(110)", "note": "1:1 cells of CuAl2:TiSi2, with their closest rows 1° apart and strains of up to 1.4%.", "r²SCAN": 2.58, "PBEsol": 2.75, "RPBE": 2.04}, {"member": "Al3Sc(111)", "note": "3:4 cells of Al3Sc:TiSi2, with their closest rows 0° apart and strains of up to 2.7%.", "r²SCAN": 2.52, "PBEsol": 2.76, "RPBE": 2.12}, {"member": "Co(0001)"}, {"member": "CoAl(110)"}, {"member": "Ir(111)", "note": "3:1 cells of Ir:TiSi2, with their closest rows 0° apart and strains of up to 0.7%.", "r²SCAN": 5.16, "PBEsol": 5.32, "RPBE": 4.38}, {"member": "IrAl(110)", "note": "5:8 cells of TiSi2:IrAl, with their closest rows 23° apart and strains of up to 1.2%.", "r²SCAN": 2.93, "PBEsol": 3.11, "RPBE": 2.42}, {"member": "Mo(110)", "note": "11:4 cells of Mo:TiSi2, with their closest rows 12° apart and strains of up to 2.0%.", "r²SCAN": 4.1, "PBEsol": 4.32, "RPBE": 3.53}, {"member": "MoSi2(110)", "note": "1:1 cells of MoSi2:TiSi2, with their closest rows 0° apart and strains of up to 2.8%.", "r²SCAN": 4.14, "PBEsol": 4.44, "RPBE": 3.64}, {"member": "N-terminated TiN(111)", "note": "7:3 cells of TiN:TiSi2, with their closest rows of metal or Si atoms 18° apart and strains of up to 2.3%.", "r²SCAN": 2.7, "PBEsol": 3.16, "RPBE": 2.05}, {"member": "N-terminated rock-salt TaN(111)", "note": "7:3 cells of TaN:TiSi2, with their closest rows of metal or Si atoms 18° apart and strains of up to 0.3%. At the TaN's face with the upper TiSi2, 1 of the outer plane's 7 Ta atoms in a repeat lies 2.6 Å out from its site, beyond the outer N plane's mean height. Its work is counted to the lower of two forms of the bare TaN, rebuilt or as cut, and so needn't be that of a quick cleavage. No cut within the TaN was tried, and one may be weaker.", "r²SCAN": 1.51, "PBEsol": 1.83, "RPBE": 1.03}, {"member": "NiAl(110)", "note": "8:5 cells of NiAl:TiSi2, with their closest rows 24° apart and strains of up to 1.9%.", "r²SCAN": 2.72, "PBEsol": 2.92, "RPBE": 2.25}, {"member": "Rh(111)", "note": "1:3 cells of TiSi2:Rh, with their closest rows 0° apart and strains of up to 1.3%.", "r²SCAN": 5.09, "PBEsol": 5.31, "RPBE": 4.32}, {"member": "RhAl(110)", "note": "5:8 cells of TiSi2:RhAl, with their closest rows 23° apart and strains of up to 1.0%.", "r²SCAN": 2.76, "PBEsol": 3.0, "RPBE": 2.27}, {"member": "Ru(0001)", "note": "3:1 cells of Ru:TiSi2, with their closest rows 0° apart and strains of up to 1.0%.", "r²SCAN": 5.0, "PBEsol": 5.21, "RPBE": 4.26}, {"member": "RuAl(110)", "note": "8:5 cells of RuAl:TiSi2, with their closest rows 24° apart and strains of up to 1.1%.", "r²SCAN": 4.06, "PBEsol": 4.24, "RPBE": 3.44}, {"member": "Si-terminated CoSi2(111)", "note": "7:4 cells of CoSi2:TiSi2, with their closest rows 10° apart and strains of up to 2.3%.", "r²SCAN": 2.46, "PBEsol": 2.63, "RPBE": 1.97}, {"member": "Si-terminated NiSi2(111)", "note": "7:12 cells of TiSi2:NiSi2, with their closest rows 18° apart and strains of up to 2.5%.", "r²SCAN": 1.93, "PBEsol": 2.17, "RPBE": 1.55}, {"member": "Ta(110)", "note": "10:4 cells of Ta:TiSi2, with their closest rows 4° apart and strains of up to 0.9%.", "r²SCAN": 4.23, "PBEsol": 4.34, "RPBE": 3.63}, {"member": "Ta-terminated rock-salt TaN(111)", "note": "7:3 cells of TaN:TiSi2, with their closest rows of metal or Si atoms 18° apart and strains of up to 0.3%. These values are for the TaN's ideal Ta face. The lowest form that we found with N moved out from beneath such a face (2 N, where each plane has 7 sites) is 0.24 J/m² lower in r²SCAN (5% of that interface's work). Parting that form where it has such N takes 3.40 J/m² in r²SCAN, counted to bare TaN that keeps the moved N, and not to the ideal bare face, which mostly lies higher.", "r²SCAN": 4.39, "PBEsol": 4.57, "RPBE": 3.81}, {"member": "Ti(0001)", "note": "19:7 cells of Ti:TiSi2, with their closest rows 11° apart and strains of up to 0.9%.", "r²SCAN": 3.74, "PBEsol": 4.09, "RPBE": 3.28}, {"member": "Ti-terminated TiN(111)", "note": "7:3 cells of TiN:TiSi2, with their closest rows of metal or Si atoms 18° apart and strains of up to 2.3%.", "r²SCAN": 3.89, "PBEsol": 4.01, "RPBE": 3.36}, {"member": "TiN(001)", "note": "7:15 cells of TiSi2:TiN, with their closest rows of metal or Si atoms 2° apart and strains of up to 1.5%.", "r²SCAN": 1.38, "PBEsol": 1.54, "RPBE": 0.93}, {"member": "W(110)", "note": "11:4 cells of W:TiSi2, with their closest rows 12° apart and strains of up to 1.7%.", "r²SCAN": 4.32, "PBEsol": 4.5, "RPBE": 3.73}, {"member": "WSi2(110)", "note": "1:1 cells of TiSi2:WSi2, with their closest rows 0° apart and strains of up to 2.7%.", "r²SCAN": 4.29, "PBEsol": 4.57, "RPBE": 3.77}]}]}